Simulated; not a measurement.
{"material": "amorphous SiO₂/largely crystalline HfO₂ with an oxide layer of 75% Ca and 25% Ti", "family": "dipole layers between amorphous silica and largely crystalline hafnia", "design": {"dopant": "Ti", "codopant": "Ca", "share": 75}, "added_cations_1e14_per_cm2": {"Ca": 5.44, "Ti": 1.81}, "method": "Learned potentials made this structure. NEP89 quenched the two films, and PET-MAD relaxed them, and then, with every mass set to 25 u, melted the middle of the stack at 5000 K, held it at 3200 K for 4.5 ps, cooled it to 1400 K in 9 ps and then to 100 K, and relaxed it. r²SCAN at 500 eV (PAW, Γ point, dipole correction) then relaxed it for up to 12 steps, towards 0.12 eV/Å. Atoms tagged 0 stayed where the potentials put them, and those tagged 2 moved as one body. The undoped stacks' and crystalline oxides' values were calculated beforehand in the DFT code, with the same PAW files. A threshold shift is the vacuum step of a blank, which is the same stack with a layer of HfO₂, less this stack's.", "check_against_measurements": "This method missed its check: for six elements, differences between mean shifts were 0.32 V off, where 0.25 was allowed and predicting no change gives 0.44. That supports a large change's direction, and not its size. The other quantities are unchecked. No measured shift was compared for Ca. Measured with Ti alone, in other stacks: about +0.25 V for 1 nm of its oxide (Maeng et al., Applied Physics Letters 96, 082905, 2010).", "limits": "There is no silicon channel, gate metal or fixed charge, and the layer was put at the interface by hand. The potentials have no explicit long-range electrostatics. PET-MAD's energies favour large dipoles more than r²SCAN's do, so it probably exaggerates differences between layers. The slab's free faces can set its gap. The melt's height is fixed by an assumed volume for each oxide, which the added thickness mostly repeats.", "note": "This is one small glass. Its step scatters from glass to glass by 0.6 to 1.2 V, depending on the layer, so only the mean of many is a prediction. A state's shares are as the DFT code divides it among the atoms, and another division would give other shares.", "zero_of_the_shifts": "The blank only adds HfO₂ to HfO₂, which should shift nothing, yet its vacuum step lies 0.26 ± 0.05 V from that of the stack with no layer, for an unknown cause. So the zero of these shifts is unsure by about that much, and those from the blank were mostly more negative than the measured ones.", "threshold_shift_of_all_cells_V": {"mean": -0.563, "standard_error": 0.072, "cells": 128, "mean_from_the_stack_with_no_layer": -0.298}, "r2SCAN": {"vacuum_step_hafnia_less_silica_eV": -0.487, "slab_gap_eV": 2.871, "highest_filled_state_shares": {"O": 0.95, "Si": 0.01, "Hf": 0.01, "Ca": 0.03, "Ti": 0.0}, "lowest_empty_state_shares": {"O": 0.22, "Si": 0.02, "Hf": 0.0, "Ca": 0.0, "Ti": 0.76}, "threshold_shift_V": -0.803, "largest_force_left_eV_per_angstrom": 0.106, "dopants": {"Ca": {"effective_coordination_number": 4.38, "oxygen_bond_angstrom": 2.322, "share_of_its_oxygens_on_Si": 0.61, "share_of_its_oxygens_on_Hf": 0.65}, "Ti": {"effective_coordination_number": 4.45, "oxygen_bond_angstrom": 1.876, "share_of_its_oxygens_on_Si": 0.5, "share_of_its_oxygens_on_Hf": 0.5}}, "Si_O_Si_bridges": 39, "oxygens_on_one_Si": 18, "O_O_bonds": 0}, "structure_from_the_learned_potentials": {"cell_angstrom": [10.5, 10.5, 29.0], "elements": "O O O Si O Si Si Si Si O O O Si O O Si O O Si O Si O O Si O Si O Si O Si O O O O O Si O O Si O Si O O O O O O Si O O O O O O O Si O Si Si Si Si O Si O O O O O Si O O O O Hf O Hf Hf O O O O O O O O O Hf Hf O O O Hf O Hf O O O O Hf O Hf O O O Hf O Hf Hf O O O O Hf Hf Hf O Hf Hf O Hf O O O Hf Hf Hf O O O Hf O Hf O O O O O O O O Hf O O O Ca Ti O O O O Ca O Ca Ca Ti O O O Ca O O Ca", "tags": "101001111001011111000011000010001111110101010010000100011110101101010100221221221222211121211122222122112111212212211112111122121221112121111222111111111111111111", "positions_angstrom": [[0.624, 4.18, 10.528], [8.64, 5.703, 7.714], [2.213, 9.816, 9.335], [5.654, 4.928, 6.904], [6.681, 10.021, 9.013], [6.045, 1.001, 9.3], [2.716, 2.562, 15.29], [6.961, 1.344, 16.896], [1.63, 4.805, 9.42], [6.353, 4.644, 8.35], [8.553, 8.902, 7.595], [8.283, 7.256, 16.421], [1.719, 0.686, 8.694], [9.201, 2.068, 11.24], [9.922, 6.657, 11.323], [9.894, 9.802, 13.25], [4.799, 0.641, 10.274], [6.0, 9.304, 11.984], [2.967, 1.622, 6.125], [2.766, 3.223, 5.814], [8.082, 9.222, 9.093], [2.188, 3.916, 8.183], [7.989, 7.957, 10.117], [10.092, 0.82, 10.669], [8.873, 7.211, 5.566], [7.969, 4.474, 8.56], [9.904, 9.843, 5.554], [2.728, 4.519, 6.768], [7.288, 3.653, 12.396], [0.227, 0.651, 6.095], [0.451, 7.987, 6.936], [4.494, 1.259, 5.632], [5.978, 0.761, 15.735], [9.165, 10.294, 9.798], [8.293, 4.318, 10.12], [2.915, 8.385, 9.486], [0.938, 1.422, 9.935], [7.541, 6.39, 12.35], [8.563, 2.838, 6.172], [1.297, 1.959, 14.801], [8.208, 5.837, 6.143], [6.873, 2.069, 10.202], [2.876, 1.287, 7.72], [6.288, 8.7, 14.769], [8.455, 3.114, 7.786], [5.592, 3.574, 6.038], [3.53, 9.503, 11.989], [9.53, 8.482, 6.382], [0.432, 0.506, 7.711], [6.58, 5.996, 6.095], [1.726, 0.815, 5.433], [2.973, 5.214, 10.266], [4.114, 5.325, 7.029], [0.811, 6.047, 8.722], [7.326, 1.817, 5.757], [8.525, 7.463, 11.584], [2.2, 7.597, 10.714], [4.75, 9.66, 10.976], [2.855, 6.322, 11.458], [1.43, 6.865, 7.47], [7.902, 3.006, 11.021], [1.761, 5.754, 6.319], [7.827, 5.01, 13.244], [5.891, 8.115, 17.302], [8.563, 4.352, 5.487], [7.218, 5.169, 14.72], [5.712, 1.647, 7.871], [4.498, 8.56, 9.78], [5.797, 2.002, 6.3], [8.89, 8.683, 12.578], [2.737, 7.598, 8.1], [9.898, 2.016, 5.791], [8.113, 3.02, 21.753], [9.587, 10.019, 23.138], [0.586, 9.336, 14.216], [9.589, 3.019, 23.138], [1.75, 8.269, 22.035], [6.926, 8.291, 19.717], [0.383, 4.767, 23.506], [2.863, 6.519, 21.75], [3.07, 8.321, 16.508], [5.584, 6.521, 21.556], [8.442, 1.271, 23.566], [3.19, 4.769, 23.564], [8.111, 6.522, 21.754], [1.654, 10.064, 18.069], [5.518, 2.912, 19.502], [5.605, 10.113, 19.49], [0.382, 8.27, 23.509], [3.736, 6.236, 18.509], [5.583, 10.02, 21.557], [4.782, 9.538, 16.157], [1.468, 4.784, 19.856], [0.077, 6.379, 19.434], [0.336, 3.019, 21.55], [5.631, 1.269, 23.513], [2.865, 3.02, 21.75], [8.442, 8.272, 23.567], [4.337, 3.018, 23.14], [3.29, 1.528, 16.423], [7.0, 1.271, 22.042], [3.189, 1.27, 23.563], [4.29, 1.229, 19.785], [9.706, 9.658, 17.299], [7.002, 4.77, 22.04], [8.963, 0.349, 14.013], [2.93, 8.245, 18.478], [0.101, 10.03, 19.302], [0.334, 10.018, 21.551], [6.386, 4.795, 19.861], [0.334, 6.52, 21.551], [8.443, 4.772, 23.566], [5.611, 6.628, 19.184], [6.998, 8.271, 22.043], [1.752, 4.768, 22.035], [9.573, 1.255, 19.146], [2.456, 4.712, 17.888], [2.849, 1.343, 18.372], [4.892, 6.674, 14.835], [4.334, 10.019, 23.141], [1.456, 8.185, 19.911], [4.17, 10.117, 18.014], [9.49, 4.684, 18.925], [8.072, 8.616, 17.841], [1.751, 1.27, 22.034], [9.587, 6.52, 23.138], [3.867, 9.612, 14.41], [5.631, 4.769, 23.51], [4.44, 8.328, 19.766], [4.334, 6.518, 23.14], [5.586, 3.019, 21.556], [4.822, 8.215, 13.393], [9.453, 4.738, 13.245], [4.207, 6.55, 12.272], [3.189, 8.269, 23.562], [6.301, 2.606, 17.689], [0.382, 1.27, 23.506], [6.755, 1.299, 20.024], [9.476, 8.099, 19.26], [6.239, 5.7, 17.341], [0.041, 2.938, 19.459], [2.862, 10.02, 21.751], [8.111, 10.02, 21.754], [5.63, 8.269, 23.516], [6.84, 0.211, 13.739], [0.168, 5.195, 11.988], [3.646, 2.615, 13.959], [7.037, 10.462, 17.86], [1.183, 6.504, 17.756], [1.482, 1.304, 19.958], [3.949, 4.832, 14.0], [8.307, 2.038, 16.365], [7.938, 4.239, 17.099], [2.329, 0.41, 13.313], [6.448, 6.788, 15.882], [0.184, 0.047, 11.98], [1.25, 2.914, 17.88], [1.825, 5.707, 12.605], [10.165, 0.993, 15.903], [2.732, 4.142, 15.918], [3.737, 3.388, 18.644], [0.788, 8.231, 16.125]]}, "structure_after_r2SCAN": {"cell_angstrom": [10.5, 10.5, 29.0], "elements": "O O O Si O Si Si Si Si O O O Si O O Si O O Si O Si O O Si O Si O Si O Si O O O O O Si O O Si O Si O O O O O O Si O O O O O O O Si O Si Si Si Si O Si O O O O O Si O O O O Hf O Hf Hf O O O O O O O O O Hf Hf O O O Hf O Hf O O O O Hf O Hf O O O Hf O Hf Hf O O O O Hf Hf Hf O Hf Hf O Hf O O O Hf Hf Hf O O O Hf O Hf O O O O O O O O Hf O O O Ca Ti O O O O Ca O Ca Ca Ti O O O Ca O O Ca", "tags": "101001111001011111000011000010001111110101010010000100011110101101010100221221221222211121211122222122112111212212211112111122121221112121111222111111111111111111", "positions_angstrom": [[0.631, 4.171, 10.521], [8.64, 5.703, 7.714], [2.194, 9.806, 9.316], [5.654, 4.928, 6.904], [6.681, 10.021, 9.013], [6.045, 1.001, 9.297], [2.605, 2.554, 15.232], [6.819, 1.34, 16.841], [1.628, 4.802, 9.417], [6.353, 4.644, 8.35], [8.553, 8.902, 7.595], [8.208, 7.292, 16.363], [1.719, 0.686, 8.694], [9.211, 2.07, 11.228], [9.938, 6.634, 11.292], [9.857, 9.788, 13.222], [4.775, 0.658, 10.238], [5.986, 9.337, 11.95], [2.967, 1.622, 6.125], [2.766, 3.223, 5.814], [8.082, 9.222, 9.093], [2.188, 3.916, 8.183], [7.992, 7.946, 10.098], [10.091, 0.816, 10.658], [8.873, 7.211, 5.566], [7.969, 4.474, 8.56], [9.904, 9.843, 5.554], [2.728, 4.519, 6.768], [7.293, 3.638, 12.383], [0.227, 0.651, 6.095], [0.451, 7.987, 6.936], [4.494, 1.259, 5.632], [5.842, 0.776, 15.668], [9.161, 10.299, 9.782], [8.3, 4.311, 10.114], [2.915, 8.388, 9.483], [0.943, 1.418, 9.935], [7.548, 6.36, 12.309], [8.563, 2.838, 6.172], [1.191, 1.97, 14.71], [8.208, 5.837, 6.143], [6.878, 2.06, 10.199], [2.876, 1.287, 7.72], [6.221, 8.73, 14.72], [8.455, 3.114, 7.786], [5.592, 3.574, 6.038], [3.5, 9.521, 11.932], [9.53, 8.482, 6.382], [0.432, 0.506, 7.711], [6.58, 5.996, 6.095], [1.726, 0.815, 5.433], [2.981, 5.216, 10.239], [4.114, 5.325, 7.029], [0.811, 6.047, 8.722], [7.326, 1.817, 5.757], [8.538, 7.432, 11.554], [2.198, 7.589, 10.702], [4.737, 9.682, 10.948], [2.868, 6.316, 11.432], [1.43, 6.865, 7.47], [7.908, 2.995, 11.011], [1.761, 5.754, 6.319], [7.823, 4.995, 13.227], [5.791, 8.11, 17.226], [8.563, 4.352, 5.487], [7.185, 5.152, 14.683], [5.712, 1.647, 7.871], [4.498, 8.575, 9.755], [5.797, 2.002, 6.3], [8.878, 8.654, 12.548], [2.737, 7.598, 8.1], [9.898, 2.016, 5.791], [7.962, 2.995, 21.704], [9.436, 9.994, 23.088], [0.542, 9.325, 14.194], [9.438, 2.994, 23.088], [1.599, 8.244, 21.985], [6.804, 8.273, 19.649], [0.232, 4.742, 23.456], [2.712, 6.494, 21.701], [2.958, 8.303, 16.458], [5.433, 6.496, 21.507], [8.291, 1.245, 23.517], [3.04, 4.744, 23.515], [7.96, 6.497, 21.704], [1.519, 10.035, 18.012], [5.378, 2.892, 19.455], [5.469, 10.1, 19.446], [0.231, 8.244, 23.459], [3.634, 6.202, 18.448], [5.432, 9.994, 21.507], [4.661, 9.529, 16.119], [1.34, 4.758, 19.798], [-0.048, 6.358, 19.388], [0.185, 2.993, 21.5], [5.48, 1.244, 23.464], [2.714, 2.994, 21.7], [8.291, 8.246, 23.517], [4.186, 2.993, 23.091], [3.148, 1.494, 16.355], [6.849, 1.245, 21.992], [3.039, 1.245, 23.514], [4.147, 1.208, 19.736], [9.569, 9.686, 17.251], [6.851, 4.745, 21.99], [8.916, 0.338, 13.966], [2.809, 8.207, 18.432], [-0.02, 10.025, 19.264], [0.183, 9.993, 21.501], [6.251, 4.766, 19.81], [0.183, 6.494, 21.502], [8.292, 4.747, 23.516], [5.493, 6.603, 19.153], [6.847, 8.245, 21.994], [1.601, 4.742, 21.985], [9.442, 1.242, 19.108], [2.327, 4.688, 17.847], [2.718, 1.322, 18.315], [4.852, 6.679, 14.781], [4.183, 9.994, 23.091], [1.333, 8.158, 19.859], [4.042, 10.095, 17.97], [9.372, 4.663, 18.866], [7.961, 8.63, 17.79], [1.6, 1.244, 21.984], [9.436, 6.494, 23.088], [3.779, 9.578, 14.356], [5.48, 4.743, 23.461], [4.316, 8.302, 19.71], [4.184, 6.493, 23.091], [5.435, 2.993, 21.506], [4.796, 8.225, 13.356], [9.451, 4.741, 13.245], [4.226, 6.55, 12.222], [3.038, 8.244, 23.513], [6.163, 2.599, 17.633], [0.231, 1.245, 23.456], [6.611, 1.28, 19.965], [9.365, 8.077, 19.187], [6.183, 5.706, 17.31], [-0.085, 2.919, 19.417], [2.711, 9.994, 21.701], [7.96, 9.995, 21.704], [5.479, 8.244, 23.466], [6.79, 0.237, 13.722], [0.177, 5.18, 11.988], [3.565, 2.613, 13.923], [6.889, 10.46, 17.792], [1.064, 6.482, 17.708], [1.348, 1.282, 19.899], [3.913, 4.817, 13.996], [8.173, 2.013, 16.304], [7.828, 4.202, 17.058], [2.271, 0.399, 13.284], [6.388, 6.799, 15.861], [0.163, 0.028, 11.961], [1.113, 2.886, 17.82], [1.843, 5.702, 12.586], [10.071, 1.03, 15.872], [2.623, 4.124, 15.869], [3.606, 3.359, 18.58], [0.653, 8.241, 16.126]]}, "run_times": ["melt and quench of 2 cells with the learned potential PET-MAD, 64 runs (162 atoms): 3,599 to 6,695 s each on 4 vCPUs (AMD EPYC, Intel Xeon).", "r²SCAN relaxation, 128 runs (162 atoms): 122 to 796 s each on 16 vCPUs (AMD EPYC, Intel Xeon).", "HSE06 single point, 4 runs (162 atoms): 448 to 781 s each on 16 vCPUs (AMD EPYC, Intel Xeon)."]}